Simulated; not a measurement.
{"formula": "Sr3In2P4", "space_group": "Pnnm", "property": "Seebeck coefficient against doping and temperature", "of": {"carriers": "electrons"}, "method": {"name": "Boltzmann equation at a constant relaxation time, on HSE06's bands with spin–orbit coupling, as our own script fitted them to its levels and r²SCAN's", "program": "The DFT code and BoltzTraP2 26.3.1", "known_error": "In our only tests with gaps over 1 eV in r²SCAN, on three oxides and TiCoSb, whose gaps reach 2.2 eV, it fell short of all 14 measured coefficients, typically by a third. Our checks add no k-points between the lines that a note describes, so a value can occasionally be off by several times what they show, above all where many bands cross near an edge, as in a supercell."}, "notes": ["Each mass is that of one parabolic band with as many electrons and the same conductivity or Seebeck coefficient.", "The values without an axis are for grains of all orientations side by side.", "While one sign of carrier conducts, the coefficient depends on how the relaxation time changes with energy, and not on its length. The second set of values has scattering in proportion to the density of states, which in doped crystals missed measurements by more, nearly always falling short, and sometimes had the wrong sign.", "Doping only moves the Fermi level in the static crystal's bands, which is crude at 10²¹ per cm³. Phonon drag and polarons are left out, and whether the crystal can be so doped or so heated isn't calculated."], "caution": "The crystal's structure or ground state is in some doubt; see the notes after the results.", "structure": {"cell": {"a": 6.849, "b": 16.289, "c": 4.297}, "sites": [["Sr", "2a", 0, 0, 0], ["Sr", "4g", 0.2883, 0.1985, 0], ["In", "4g", 0.1341, 0.4146, 0], ["P", "4g", 0.2388, 0.5676, 0], ["P", "4g", 0.2453, 0.8339, 0]], "relaxed_in": "r²SCAN+rVV10", "starting_structure": "a calculated one from the Materials Project"}, "values": {"net_doping_per_cm3": [1e+18, 1e+19, 1e+20, 1e+21], "seebeck_coefficient_microvolt_per_K": {"300 K": [-282, -127, -95, null], "600 K": [-442, -266, -154, null], "900 K": [-548, -357, -197, null]}, "seebeck_coefficient_with_scattering_by_density_of_states_microvolt_per_K": {"300 K": [-218, -59, 23, null], "600 K": [-322, -137, -19, null], "900 K": [-404, -213, -68, null]}, "seebeck_coefficient_by_axis_microvolt_per_K": {"a": {"300 K": [-277, -115, -48, null], "600 K": [-396, -214, -93, null], "900 K": [-482, -290, -134, null]}, "b": {"300 K": [-267, -101, -36, null], "600 K": [-379, -196, -84, null], "900 K": [-466, -276, -126, null]}, "c": {"300 K": [-293, -145, -114, null], "600 K": [-482, -305, -175, null], "900 K": [-582, -389, -215, null]}}, "conductivity_over_relaxation_time_1e18_per_ohm_m_s": {"300 K": [0.14, 1.2, 7.5, null], "600 K": [0.1, 0.94, 7.1, null], "900 K": [0.078, 0.76, 6.6, null]}, "conductivity_over_relaxation_time_by_axis_1e18_per_ohm_m_s": {"a": {"300 K": [0.13, 1.1, 4.1, null], "600 K": [0.08, 0.7, 3.5, null], "900 K": [0.047, 0.44, 2.9, null]}, "b": {"300 K": [0.091, 0.71, 2.0, null], "600 K": [0.05, 0.42, 1.8, null], "900 K": [0.027, 0.25, 1.5, null]}, "c": {"300 K": [0.19, 1.8, 16, null], "600 K": [0.17, 1.7, 16, null], "900 K": [0.16, 1.6, 15, null]}}, "undoped_seebeck_coefficient_microvolt_per_K": {"600 K": -475, "900 K": -306}, "undoped_seebeck_coefficient_with_scattering_by_density_of_states_microvolt_per_K": {"600 K": -1024, "900 K": -663}, "undoped_seebeck_coefficient_by_axis_microvolt_per_K": {"a": {"600 K": -484, "900 K": -117}, "b": {"600 K": null, "900 K": null}, "c": {"600 K": -592, "900 K": -479}}, "undoped_conductivity_over_relaxation_time_1e18_per_ohm_m_s": {"600 K": 8e-06, "900 K": 0.0012}, "undoped_conductivity_over_relaxation_time_by_axis_1e18_per_ohm_m_s": {"a": {"600 K": 6.2e-06, "900 K": 0.00083}, "b": {"600 K": 4.7e-06, "900 K": 0.00059}, "c": {"600 K": 1.3e-05, "900 K": 0.0022}}, "undoped_carriers_of_each_sign_per_cm3": {"600 K": 55000000000000.0, "900 K": 1.1e+16}, "fermi_level_above_the_conduction_band_bottom_eV": {"300 K": [-0.02, 0.07, 0.21, null], "600 K": [-0.11, 0.02, 0.18, null], "900 K": [-0.25, -0.07, 0.14, null]}, "conductivity_mass_in_electron_masses": {"300 K": [0.2, 0.23, 0.38, null], "600 K": [0.28, 0.3, 0.4, null], "900 K": [0.36, 0.37, 0.43, null]}, "seebeck_mass_in_electron_masses": {"300 K": [0.19, 0.23, 0.73, null], "600 K": [0.34, 0.39, 0.68, null], "900 K": [0.51, 0.53, 0.67, null]}, "highest_power_factor_over_relaxation_time_1e10_W_per_m_K2_s": {"300 K": 7.7, "600 K": 19, "900 K": 28}, "doping_at_that_power_factor_per_cm3": {"300 K": 2e+20, "600 K": 2e+20, "900 K": 2e+20}, "seebeck_coefficient_at_that_power_factor_microvolt_per_K": {"300 K": -81, "600 K": -122, "900 K": -150}, "with_a_coefficient_of_at_least_100_microvolt_per_K": {"highest_power_factor_over_relaxation_time_1e10_W_per_m_K2_s": {"300 K": 2.5}, "doping_at_that_power_factor_per_cm3": {"300 K": 2e+19}, "seebeck_coefficient_at_that_power_factor_microvolt_per_K": {"300 K": -100}}, "gap_of_these_bands_eV": 1.33}, "ground_state": {"method": "r²SCAN+rVV10", "program": "dft", "energy_above_hull_meV_per_atom": 0, "magnetic_order": "none"}, "notes_on_the_results": {"notes": ["The bands are r²SCAN's, corrected by a fit to HSE06's own levels at 35 k-points. Near the edges the fit misses a point that is left out of it by about 7 meV, on average.", "The bands have a gap of 1.33 eV, against a gap of 1.00 eV in r²SCAN with spin–orbit coupling.", "The sums count the calculated bands' states within 1.2 eV of the band edges, with BoltzTraP2's limit on the Fermi function's argument (fd._FD_XMAX) set to 60. For the second set, our script finds the mean squared velocity at each energy in bins of 0.005 meV, on up to eight randomly shifted k-meshes.", "BoltzTraP2 interpolated the bands from 426 k-points that symmetry leaves distinct, and misses further points near the edges by about 2 meV. The crystal's lattice planes lie up to 16.3 Å apart, so each k-point near a band edge was put on a line of 16 across the zone, at right angles to those planes. As a check, the sums were repeated with lines of half as many, and with a Fourier series that is smoother from one line to the next, each time with other random shifts. That changes the given tables of Seebeck coefficients and conductivities by 3% or less, with a coefficient's size taken as at least 86 μV/K and at most 500. Any that it changes by over 5%, or doesn't give, is null, as is an axis's coefficient wherever its conductivity is. So is any mass or power factor that rests on one, or itself changes by over 10%, or whose best doping isn't settled.", "The undoped values hang on the gap, and the coefficient above all on the assumption that electrons and holes have the same relaxation time. At 600 and 900 K they hold only for a perfect crystal, since a real one's defects can outnumber so few carriers. At 300 K so few carriers cross the gap that they aren't given.", "A Seebeck coefficient is also null where the Fermi level would lie over 0.5 eV beyond the gap, which wasn't calculated.", "The highest power factor is sought among the dopings of 10¹⁷ to 10²¹ per cm³ that give the coefficient the carriers' own sign, and leave the Fermi level within 0.5 eV of the gap. At 300 K its coefficient is under 100 μV/K in size, so the carriers' own conduction of heat would leave a poor thermoelectric.", "The remaining notes are on the crystal's structure and ground state.", "Learned potentials relaxed some other structures of this formula and put them higher, and DFT didn't calculate them, so one may still be lower.", "At its size, the gap in r²SCAN+rVV10 is typically 20 to 40% too narrow, by our tests, and can be under half the real one."]}, "run_times": {"this_property": ["r²SCAN single point, 2 runs (18 atoms): 14 s (24 k-points) and 25 s (84 k-points) on 4 vCPUs (AMD EPYC).", "r²SCAN single point with band energies (18 atoms, 24 k-points, bands at 44 k-points): 10 s on 16 vCPUs (AMD EPYC).", "r²SCAN single point with band energies (18 atoms, 24 k-points, bands at 4 k-points): 10 s on 4 vCPUs (AMD EPYC).", "r²SCAN+SOC single point with band energies, 11 runs (18 atoms, 24 k-points): from 15 s (bands at 4 k-points) to 3.8 min (bands at 92 k-points) on 16 vCPUs, summing to 11 min.", "Gaussian-process model of a hybrid's correction to the bands, 3 runs: 2 to 3 s each on 4 vCPUs (AMD EPYC), summing to 7 s.", "HSE06+SOC single point with band energies, 2 runs (18 atoms, 8 k-points, light settings): 3.0 min (bands at 12 k-points) and 4.4 min (bands at 18 k-points) on 32 vCPUs (AMD EPYC).", "BoltzTraP2, band interpolation and Boltzmann transport, 3 runs (18 atoms, 14 bands): from 13 s to 22 s (both of those: 426 irreducible k-points) on 4 vCPUs (AMD EPYC), summing to 50 s.", "Together these used 7.1 vCPU-hours."]}}